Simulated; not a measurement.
{"formula": "CaRhAsO6", "space_group": "P-31c", "property": "electric field gradients and quadrupole couplings", "method": {"name": "r²SCAN", "program": "dft", "known_error": "In our tests on 74 crystals, none a known magnet or with a U, 83 quadrupole couplings lay typically 10% from the measured ones, but small ones can be far off, and in four salts with nearly degenerate d orbitals Fe's Mössbauer splittings were mostly 1.6 to 3 times too large."}, "notes": ["The gradients are for atoms at rest. Vzz is the tensor's principal value of largest size. A coupling is the size of eQVzz/h, for the isotope's tabulated quadrupole moment Q (Stone, IAEA, INDC(NDS)-0833, 2021).", "The gradients are those of the magnetic state, whose order, uneven filling of the orbitals or slight distortion can give a site a gradient or an asymmetry that the structure's symmetry forbids. Where it makes a site's atoms differ, the largest is given. An NQR line leaves out the hyperfine field of that order, which would split it.", "The remaining notes are on the crystal's structure and ground state.", "Without a U, r²SCAN can turn an insulating oxide or halide with moments into a metal.", "r²SCAN can give a metal moments that are too large, or that the real one lacks, and can choose the wrong order."], "caution": "Some of these results are doubtful; see the notes after them.", "structure": {"cell": {"a": 5.003, "c": 10.056}, "sites": [["Ca", "2b", 0, 0, 0], ["Rh", "2c", "1/3", "2/3", 0.25], ["As", "2d", "2/3", "1/3", 0.25], ["O", "12i", 0.0171, 0.3784, 0.6472]], "relaxed_in": "r²SCAN", "starting_structure": "a calculated one from the Alexandria database"}, "values": {"sites": {"Ca": {"Vzz_1e21_V_per_m2": -1.98, "asymmetry": 0.0, "isotope": "43Ca", "quadrupole_coupling_size_MHz": 1.95, "highest_NQR_line_MHz": 0.419}, "Rh": {"Vzz_1e21_V_per_m2": -6.88, "asymmetry": 0.0}, "As": {"Vzz_1e21_V_per_m2": 2.32, "asymmetry": 0.0, "Vzz_axis": "along c", "isotope": "75As", "quadrupole_coupling_size_MHz": 17.4, "highest_NQR_line_MHz": 8.71}, "O": {"Vzz_1e21_V_per_m2": -7.93, "asymmetry": 0.95, "isotope": "17O", "quadrupole_coupling_size_MHz": 4.91, "highest_NQR_line_MHz": 1.31}}}, "ground_state": {"method": "r²SCAN", "program": "dft", "energy_above_hull_meV_per_atom": 92, "magnetic_order": "ferromagnetic", "kind_of_order_is_decided_in_this_method": false}, "notes_on_the_results": {"notes": ["By Löwdin's projections, As's p orbital along the axis of Vzz holds 0.64 electrons, and the two across it 0.67 each on average. These counts move charge from anions to cations, so they compare only between sites with like neighbours, and to about 0.03 electron. In our tests an imbalance of under 0.2 electron followed the gradient poorly.", "At Ca, Rh and O, a coarser mesh of k-points may change the gradient by up to a quarter, or by 0.04 × 10²¹ V/m² where it is small.", "Where the asymmetry is near 1, Vzz's sign and axis say little.", "The remaining notes are on the crystal's structure and ground state.", "The magnetic order is undecided, since the lowest states are too close to rank with confidence.", "The Rh ions lie on a symmetry axis and, by a rough count from the net moment, may have their d level partly filled. Uniform strains that split it led to no clearly lower state, but no run started from a Jahn–Teller distortion that alternates from ion to ion. So r²SCAN could have missed a gap that needs such a distortion, or an order of the orbitals or charges.", "The ground state leaves out spin–orbit coupling, which is strong on Rh, and can change or remove the moments, and with them the order and any gap."]}, "run_times": {"this_property": ["r²SCAN single point with electric field gradients, 2 runs (18 atoms, spin-polarised): 23 s (500 k-points) and 41 s (1,183 k-points) on 16 vCPUs (AMD EPYC).", "r²SCAN single point (18 atoms, 500 k-points, spin-polarised): 28 s on 16 vCPUs (AMD EPYC).", "Together these used 25 vCPU-minutes."]}}